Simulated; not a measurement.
{"series": "S on Si in 3C-SiC", "what_changes": "the dopant's concentration, and with it the shape of its ordered array", "about": "These values are gathered from the members' own records, and the series may have further members that aren't given here. A pair of members is compared in the methods that have both. The methods disagree on it if two put it in opposite orders, each by more than any stated margin, and it's otherwise too close to tell if one is within that margin. Signs are counted likewise. A percentage is null where the mean size is within the margin. Agreement between methods doesn't show that they're right.", "quantities": [{"quantity": "free electrons for each dopant, with holes negative", "methods_and_checks": ["Plane-wave PAW calculations in VASP 6.6.1 (our patched build) of ordered supercells with the undoped lattice, on r²SCAN's structures (with rVV10 in a layered host), with no spin–orbit coupling. Our own script unfolds their bands onto the host's."], "members": [{"member": "1.56% of the Si sites (7.6×10²⁰ cm⁻³)", "note": "Another site or form lies close, and the other methods might prefer it.", "HSE06": 2.0, "r²SCAN": 2.0, "TASK": 2.0, "LAK": 2.0}, {"member": "3.12% of the Si sites (1.5×10²¹ cm⁻³)", "note": "It lowers its site's symmetry to the point group 3m. In HSE06, r²SCAN, TASK and LAK a band edge isn't well defined.", "HSE06": 0.0, "r²SCAN": 0.0, "TASK": 0.0, "LAK": 0.0}, {"member": "6.25% of the Si sites (3.0×10²¹ cm⁻³)", "note": "It lowers its site's symmetry to the point group 3m. Another site or form lies close, and the other methods might prefer it. In HSE06, r²SCAN, TASK and LAK a band edge isn't well defined.", "HSE06": 0.0, "r²SCAN": 0.0, "TASK": 0.0, "LAK": 0.0}], "agreement": {"margin": 0.15, "all methods": {"on_each_member's_sign": {"agree": 1, "disagree": 0, "too_close_to_tell": 2}, "on_each_pair's_order": {"agree": 2, "disagree": 0, "too_close_to_tell": 1}}, "r²SCAN against HSE06": {"on_each_member's_sign": {"agree": 1, "disagree": 0, "too_close_to_tell": 2}, "on_each_pair's_order": {"agree": 2, "disagree": 0, "too_close_to_tell": 1}, "mean_difference": 0.0, "mean_absolute_difference_as_percent_of_the_mean_size": 0.0, "mean_absolute_difference_in_changes_between_members_as_percent_of_their_mean_size": 0.0}, "TASK against HSE06": {"on_each_member's_sign": {"agree": 1, "disagree": 0, "too_close_to_tell": 2}, "on_each_pair's_order": {"agree": 2, "disagree": 0, "too_close_to_tell": 1}, "mean_difference": 0.0, "mean_absolute_difference_as_percent_of_the_mean_size": 0.0, "mean_absolute_difference_in_changes_between_members_as_percent_of_their_mean_size": 0.0}, "LAK against HSE06": {"on_each_member's_sign": {"agree": 1, "disagree": 0, "too_close_to_tell": 2}, "on_each_pair's_order": {"agree": 2, "disagree": 0, "too_close_to_tell": 1}, "mean_difference": 0.0, "mean_absolute_difference_as_percent_of_the_mean_size": 0.0, "mean_absolute_difference_in_changes_between_members_as_percent_of_their_mean_size": 0.0}}}, {"quantity": "the gap between the cell's own filled and empty bands, at the undoped lattice, in eV", "methods_and_checks": ["Plane-wave PAW calculations in VASP 6.6.1 (our patched build) of ordered supercells with the undoped lattice, on r²SCAN's structures (with rVV10 in a layered host), with no spin–orbit coupling. Our own script unfolds their bands onto the host's. It's over the k-points that were run, and counts the dopant's own bands. It's negative where they overlap, and isn't given where the carriers are clearly free or a band is partly filled."], "members": [{"member": "1.56% of the Si sites (7.6×10²⁰ cm⁻³)", "note": "Another site or form lies close, and the other methods might prefer it."}, {"member": "3.12% of the Si sites (1.5×10²¹ cm⁻³)", "note": "It lowers its site's symmetry to the point group 3m. In HSE06, r²SCAN, TASK and LAK a band edge isn't well defined.", "HSE06": 0.766, "r²SCAN": 0.362, "TASK": 0.56, "LAK": 0.652}, {"member": "6.25% of the Si sites (3.0×10²¹ cm⁻³)", "note": "It lowers its site's symmetry to the point group 3m. Another site or form lies close, and the other methods might prefer it. In HSE06, r²SCAN, TASK and LAK a band edge isn't well defined.", "HSE06": 0.874, "r²SCAN": 0.404, "TASK": 0.605, "LAK": 0.705}], "agreement": {"margin": 0.01, "all methods": {"on_each_member's_sign": {"agree": 2, "disagree": 0}, "on_each_pair's_order": {"agree": 1, "disagree": 0}}, "r²SCAN against HSE06": {"on_each_member's_sign": {"agree": 2, "disagree": 0}, "on_each_pair's_order": {"agree": 1, "disagree": 0}, "mean_difference": -0.437, "mean_absolute_difference_as_percent_of_the_mean_size": 53.3, "mean_absolute_difference_in_changes_between_members_as_percent_of_their_mean_size": 61.1}, "TASK against HSE06": {"on_each_member's_sign": {"agree": 2, "disagree": 0}, "on_each_pair's_order": {"agree": 1, "disagree": 0}, "mean_difference": -0.237, "mean_absolute_difference_as_percent_of_the_mean_size": 29.0, "mean_absolute_difference_in_changes_between_members_as_percent_of_their_mean_size": 58.3}, "LAK against HSE06": {"on_each_member's_sign": {"agree": 2, "disagree": 0}, "on_each_pair's_order": {"agree": 1, "disagree": 0}, "mean_difference": -0.142, "mean_absolute_difference_as_percent_of_the_mean_size": 17.3, "mean_absolute_difference_in_changes_between_members_as_percent_of_their_mean_size": 50.9}}}, {"quantity": "the lattice's mean linear strain over the dopants' density, in Å³", "methods_and_checks": ["r²SCAN in VASP 6.6.1 (our patched build): the stress of an ordered supercell, relaxed at the undoped lattice, over the host's stiffness. Against measured lattices, for 17 dopants in Si, Ge, diamond, GaAs, GaSb and two oxides, the median error in the strain over the dopants' density was 0.25 Å³, or 9%, with every sign right, which passed our check. In those oxides, Nb's in SrTiO₃ was 1% too large, and Sn's in In₂O₃ 37% too small. It has no layered host."], "members": [{"member": "1.56% of the Si sites (7.6×10²⁰ cm⁻³)", "note": "Another site or form lies close, and the other methods might prefer it.", "r²SCAN": -1.07}, {"member": "3.12% of the Si sites (1.5×10²¹ cm⁻³)", "note": "It lowers its site's symmetry to the point group 3m. In HSE06, r²SCAN, TASK and LAK a band edge isn't well defined.", "r²SCAN": 0.62}, {"member": "6.25% of the Si sites (3.0×10²¹ cm⁻³)", "note": "It lowers its site's symmetry to the point group 3m. Another site or form lies close, and the other methods might prefer it. In HSE06, r²SCAN, TASK and LAK a band edge isn't well defined.", "r²SCAN": 0.64}]}]}